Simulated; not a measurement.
{"formula": "U3O8", "space_group": "Ama2", "property": "orbital make-up of the electronic states", "method": {"name": "r²SCAN+U (U = 1 eV on uranium), with Löwdin's projections of the states", "program": "dft", "known_error": "We haven't tested it with a U on an f shell, and without a U another choice of orbitals often changes a share by 10 to 60% of itself, and typically moves a centre by 0.1 eV, or by 0.3 for an early metal's d and 0.7 for a metal's p."}, "notes": ["The DFT code projects the states on free atoms' orbitals, made orthogonal by Löwdin's method, and our own script averages over energy, so counts and shares are approximate.", "A shell's centre is the mean energy of the middle 80% of its filled states, over all its element's atoms, and its marks are the means around their 10% and 90% points. Its count includes its share of the bonds, so a formally empty shell has one too.", "What a shell has below the lowest energy that is counted, as in the 2s bands of N, O and F, is left out, so its count can be short.", "Energies are from the valence-band top, and states are counted down to −12 eV. A shell may have gaps between its marks, so its centre is a mean and needn't be a level. Weight in a distant band can pull a mark far out, and the centre too.", "The U lowers the filled states of the shell that it acts on and raises the empty ones, so these figures depend on its size.", "In reality the 5f states of U are much changed by spin–orbit coupling and by correlation, which are left out, so their figures are only a rough guide.", "The shares of the highest filled and the lowest empty state are means over any states that are degenerate with them. Those within 0.3 eV can differ, since a flatter band nearby can outweigh that state.", "The rest of the states lies in shells that aren't named, such as most elements' outer s, or in no orbital, as between the atoms. Most metals' empty p shells aren't projected on, so their neighbours' counts and shares take in part of that weight.", "The d shell of U is wide enough to take in part of the neighbours' states, so its weight in the filled states can be too high.", "The remaining notes are on the crystal's structure and ground state.", "The ground state's moments on uranium are the spins alone, without the orbital moments that spin–orbit coupling brings. The real moments on uranium, and their order, may be quite different, or they may vanish.", "In our tests on UO₂, CeO₂ and CeF₃, the gap in r²SCAN+U was about 1 to 3 eV too narrow (against the measured gaps in Chen and Kaltsoyannis, J. Phys. Chem. C 126, 11426, 2022; Lukens et al., Chemical Science, 2023; and Itoh et al., Journal of Luminescence, 2009).", "With spin–orbit coupling a gap in r²SCAN+U is usually too narrow, so it needn't be nearer the real one than the gap without.", "r²SCAN+U can choose the wrong magnetic order, or give one to a crystal that really has none.", "With a U, an order of the f orbitals can distort a crystal far more than it really does."], "caution": "The crystal's structure or ground state is in some doubt; see the notes after the results.", "structure": {"cell": {"a": 8.316, "b": 12.002, "c": 6.736}, "sites": [["U", "4b", 0.25, 0.0002, 0], ["U", "4b", 0.25, 0.1719, 0.4707], ["U", "4b", 0.25, 0.3251, 0.9667], ["O", "4a", 0, 0, 0.0057], ["O", "4b", 0.25, 0.0018, 0.3836], ["O", "4b", 0.25, 0.1304, 0.7692], ["O", "4b", 0.25, 0.1712, 0.1525], ["O", "4b", 0.25, 0.3307, 0.6389], ["O", "4b", 0.25, 0.3808, 0.2602], ["O", "8c", 0.016, 0.3219, 0.9625]], "relaxed_in": "r²SCAN+U (U = 1 eV on uranium)", "starting_structure": "a calculated one from the Materials Project"}, "values": {"filled_shells": {"U 6d": {"electrons_per_atom": 1.5, "centre_eV": -4.11, "lower_mark_eV": -5.2, "upper_mark_eV": -2.6}, "U 5f": {"electrons_per_atom": 2.4, "centre_eV": -2.13, "lower_mark_eV": -3.9, "upper_mark_eV": -0.1}, "O 2p": {"electrons_per_atom": 4.5, "centre_eV": -3.06, "lower_mark_eV": -4.8, "upper_mark_eV": -1.6}}, "shares_within_0.3_eV_of_the_valence_band_top_percent": {"U 5f": 95, "O 2p": 4, "the rest": 1}, "shares_within_0.3_eV_of_the_conduction_band_bottom_percent": {"U 5f": 95, "O 2p": 3, "U 6d": 1, "the rest": 1}, "shares_of_the_highest_filled_state_percent": {"U 5f": 95, "O 2p": 4, "U 6d": 1, "the rest": 1}, "shares_of_the_lowest_empty_state_percent": {"U 5f": 98, "O 2p": 1}}, "ground_state": {"method": "r²SCAN+U", "program": "dft", "energy_above_hull_meV_per_atom": 0, "magnetic_order": "ferrimagnetic", "kind_of_order_is_decided_in_this_method": false}, "notes_on_the_results": {"notes": ["The remaining notes are on the crystal's structure and ground state.", "The crystal's relaxation began in space group P-62m with 11 atoms in the primitive cell, and didn't keep that symmetry.", "Its opposed U moments are equal, as in an antiferromagnet, and it counts as ferrimagnetic only because no symmetry relates their sites.", "Against the structure on which the magnetic orders were first compared, the lowest one's relaxation strains the crystal by up to 1.7% and shifts atoms by up to 0.14 Å.", "The electrons with a U may settle in several states, and this is the lowest that a search found in this cell."]}, "run_times": {"this_property": ["r²SCAN+U single point with density of states (22 atoms, 60 k-points, 630-point k-mesh for the density of states, spin-polarised): 4.1 min on 16 vCPUs (AMD EPYC)."]}}